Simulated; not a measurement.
{"formula": "Cr2WO6", "space_group": "P4_2/mnm", "property": "band gap", "method": {"name": "HSE06, without phonons or spin–orbit coupling, but for the values that name the coupling", "program": "dft", "known_error": "In our tests on 44 magnetic insulators of 3d metals, HSE06 missed the measured gap, mostly an edge of absorption, by 0.7 eV on average, and was usually too wide."}, "notes": ["HSE06's band edges were sought on its k-mesh, at points where the ground state's bands lie at or near their edges, and where its own levels pointed to a narrower gap. So a place that symmetry doesn't fix is usually taken from those bands, and is only rough.", "Excitations within a partly filled d shell can absorb light far below this gap.", "That is with the moments along c, and is only an estimate, since a magnet's band edges may be other states in the two methods.", "Coordinates of k are in the reciprocal axes of the conventional cell.", "The remaining notes are on the crystal's structure and ground state.", "r²SCAN+U can choose the wrong magnetic order, or give one to a crystal that really has none."], "structure": {"cell": {"a": 4.587, "c": 8.892}, "sites": [["Cr", "4e", 0, 0, 0.3351], ["W", "2a", 0, 0, 0], ["O", "4f", 0.2989, 0.2989, 0], ["O", "8j", 0.3048, 0.3048, 0.3396]], "relaxed_in": "r²SCAN+U (U = 1 eV on Cr and 3 eV on W)", "starting_structure": "a measured one from the Crystallography Open Database"}, "values": {"band_gap_eV": 2.83, "gap_type": "indirect", "valence_top_at": "near k = (0.21, 0.21, 0.5)", "conduction_bottom_at": "Γ", "least_direct_gap_eV": 3.08, "least_direct_gap_at": "near k = (0.2, 0.2, 0)", "band_gap_with_spin_orbit_eV": 2.81, "sizes_of_the_largest_moments_within_atomic_spheres_μB": {"Cr": 2.43}}, "measured": ["Measured: ordered moment 2.14 μB (for Cr, 4.2 K)."], "ground_state": {"method": "r²SCAN+U", "program": "dft", "energy_above_hull_meV_per_atom": 0, "band_gap_eV": 1.78, "band_gap_with_spin_orbit_eV": 1.76, "magnetic_order": "antiferromagnetic"}, "notes_on_the_results": {"notes": ["The gap with spin–orbit coupling is HSE06's, less the 0.02 eV that the coupling takes from the gap in r²SCAN+U on this structure."]}, "run_times": {"this_property": ["HSE06 single point with band energies (18 atoms, 75 k-points, bands at 6 k-points, spin-polarised): 4.7 min on 16 vCPUs (AMD EPYC)."]}}